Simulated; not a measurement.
{"formula": "FeCoRuAl", "space_group": "F-43m", "property": "Bader charges", "method": {"name": "r²SCAN, with Bader's analysis of the density", "program": "our DFT code", "known_error": "In our tests on over 100 crystals, our DFT code's and VASP's mean charges of an element differed by 0.01 e in the median, and by about 0.3 e at most, in perchlorates, where our DFT code's match a calculation with all the electrons."}, "notes": ["A Bader charge is not an oxidation state: in a salt it's usually smaller, and in an alloy it also counts how the atoms share the space.", "Our own script averages the atoms' charges, and gives any maximum of the density on a bond between two like atoms of a non-metal or metalloid to those atoms.", "Electrons between the atoms, as in an electride, count as an atom's unless the density has a maximum there.", "The remaining notes are on the crystal's structure and ground state.", "r²SCAN puts the magnetic metals Cr, Fe and Co too low in energy beside many of their compounds, so one that has been made can seem unstable, most of all where that element is among its competing phases.", "r²SCAN can give a metal moments that are too large, or that the real one lacks, and can choose the wrong order."], "structure": {"cell": {"a": 5.831}, "sites": [["Fe", "4a", 0, 0, 0], ["Co", "4c", 0.25, 0.25, 0.25], ["Ru", "4d", 0.75, 0.75, 0.75], ["Al", "4b", 0.5, 0.5, 0.5]], "relaxed_in": "r²SCAN", "starting_structure": "a calculated one from the Open Quantum Materials Database"}, "values": {"mean_charges_e": {"Fe": 0.43, "Co": -0.6, "Ru": -1.75, "Al": 1.91}, "mean_basin_volumes_Å3": {"Fe": 10.5, "Co": 13.6, "Ru": 20.1, "Al": 5.5}}, "ground_state": {"method": "r²SCAN", "program": "our DFT code", "energy_above_hull_meV_per_atom": 103, "magnetic_order": "ferromagnetic"}, "run_times": {"this_property": ["Our DFT code, r²SCAN single point with Bader charges (4 atoms, 16×16×16 k-mesh, spin-polarised): 1.9 min on 4 vCPUs (Intel Xeon)."]}}